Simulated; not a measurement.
{"property": "binding of a point defect to a dislocation", "host": "Si", "host_structure": "diamond-cubic", "dislocation": "Frank partial of vacancy type", "burgers_vector": "1/3⟨111⟩, 3.14 Å long", "line": "⟨110⟩", "fault_plane": "{111}", "form": "5/7 ring, with every atom fourfold (rings as seen along the line), which in r²SCAN lies 0.07 eV/Å above the lowest form found", "defect": "As in place of Si", "series": ["Substitutes for Si, and its vacancy, at the Frank partial of vacancy type in Si, by defect", "As in place of Si at the dislocations of Si, by dislocation", "Substitutional As at the Frank partial of vacancy type in diamond-cubic elements, by host"], "definition": "The defect's energy in the perfect crystal less that at its best place found at the core, each over the same cell without it, so that a positive value means attraction. The defect is defined by the atoms added and removed, and may take any shape. The main value has the Fermi level at the middle of each method's own gap, and on each side the charge that HSE06 makes stable there, among those found. The cores' own bands keep their filling.", "cell": "A periodic cell of 616 atoms, 15.4 Å long along the line, has two straight dislocations of opposite sign, joined by a ribbon of intrinsic stacking fault. Each lies 16 Å from the nearest other, and the cell was strained to cancel its mean stress, except along the line. One dislocation takes the defect.", "method": "Plane-wave PAW DFT in our DFT code, at 0 K, with no vibrations or spin–orbit coupling. Every run has a cutoff of 330 eV (the middle of its fade, and below the program's default for many elements) and Gaussian smearing of 0.01 eV. r²SCAN relaxed the structures, at its own lattice. The values in HSE06 and a dielectric-dependent r²SCAN hybrid (8.5% exact exchange, which is 1/ε∞ in r²SCAN) are single points on those. Each supercell's energy follows our DFT code's search for lower electronic states, magnetic ones included. The reference is a perfect supercell of 576 atoms with the same length along the line. Forces are under 0.02 eV/Å, at the k-point (¼, ¼, ¼). Charged cells have Kumagai and Oba's correction, with r²SCAN's static permittivity (a mean of 11.7), and the two cells are aligned by the potential at the atoms farthest from the cores. A charge counts only where our own test finds its carriers bound to the defect, and not spread through the cell or along a core. A carrier that only a hybrid's own relaxation would trap is missed.", "search": "At the core the learned potential PET-MAD made 65 relaxations, from unlike sites and from random leaps. At each charge of the main search another learned potential relaxed 45 starts. DFT relaxed 10 structures: the lowest of those and some sites picked for their strain or bonding, and at other charges its own lowest and some with a bond opened. The perfect crystal was searched likewise, with 3 in DFT.", "known_errors": "This kind of calculation missed its small check against measurements. In Si, r²SCAN binds neutral O 44% and neutral B 90% more strongly than measured, and neutral Au 53% more weakly, though measurements average over sites. A weaker check of sites, mostly against images of nitride alloys, passed with 9 of 10: in eight cases in GaN, AlN and diamond (four from one experiment) r²SCAN puts the solute on the observed side of the core, as its size alone would, and in GaN it picks the dislocation that gathers more Al, but not the one that gathers more Mg. Binding energies in other hosts, and the charge levels, are unchecked. In 15 repeats, a cell with 1.8 times the atoms changed r²SCAN's binding by 0.025 eV (3%) on average, and by up to 0.08 eV (20%) for a charged dopant in GaAs. In 5, a longer line changed it by 0.016 eV (1%) on average. In 29 random cases, two searches from different seeds, one twice as wide and neither with exchanges of atoms, gave main values within 0.05 eV in 25. For a vacancy and an interstitial in SiC they differed by 0.6 and 0.7 eV (19 and 66%). In 6 cases the energy at some charge differed by over 0.1 eV, so the other charges and the levels are less sure. On 67 bindings in 14 semiconductors, r²SCAN in VASP differed by 0.024 eV (2%) on average, and at most by 0.18 eV (43%), for Cu in InP. That leaves out five in which VASP ended in another spin state, and those in which it gave no value. In 58 tests of r²SCAN, PBEsol and RPBE on small cells, these settings gave forces within 0.5% of those at 600 eV with the default cores.", "charge": {"at_the_core": 1, "in_the_perfect_crystal": 1}, "binding_energy_eV": {"r²SCAN": 0.35, "HSE06": 0.36, "dielectric-dependent r²SCAN hybrid": 0.36}, "agreement": "All find attraction. They span 0.01 eV, or 3% of their mean size.", "by_charge": {"+1": {"r²SCAN at the core": "4 Si at 2.32–2.38 Å, 0.0 μB", "r²SCAN in the perfect crystal": "4 Si at 2.42 Å, 0.0 μB", "binding_eV": {"r²SCAN": 0.35, "HSE06": 0.36}}, "0": {"r²SCAN at the core": "leaves electrons in a band", "r²SCAN in the perfect crystal": "leaves electrons in a band"}, "−1": {"r²SCAN at the core": "leaves electrons in a band", "r²SCAN in the perfect crystal": "leaves electrons in a band"}}, "charge_levels": {"about": "Transitions between the charges that count, in eV above the perfect crystal's valence edge, so with no shallow, hydrogen-like ones. HSE06 has only the charges that r²SCAN makes stable in or near its gap, at the core or in the crystal. The core's are given only within the window in which the clean core stays neutral, as judged by the clean array's bands and by opening a bond to trap two carriers.", "r²SCAN": {"crystal's_gap": 0.77, "in_the_perfect_crystal": "none found", "window": [0.15, 0.54], "at_the_core": "none found", "binding_eV_with_the_Fermi_level_at_the_window's_ends": [0.35, 0.35]}, "HSE06": {"crystal's_gap": 1.15, "in_the_perfect_crystal": "none found", "window": [0.17, 0.92], "at_the_core": "none found", "binding_eV_with_the_Fermi_level_at_the_window's_ends": [0.36, 0.36]}}, "by_place": {"about": "r²SCAN's binding at each unlike place that it relaxed, with the charge +1 there and in the perfect crystal.", "columns": ["x from the core's middle (Å)", "y", "the clean site's volume (% over the crystal's)", "nearest atoms", "binding (eV)"], "rows": [[-3.2, 0.9, -10.0, "4 Si at 2.32–2.38 Å", 0.35], [-3.1, -1.4, -9.9, "4 Si at 2.32–2.38 Å", 0.35], [-1.9, -1.8, -1.9, "4 Si at 2.37–2.45 Å", 0.29], [-0.3, -0.1, -3.4, "4 Si at 2.38–2.49 Å", 0.12], [-7.3, 10.8, 0.2, "4 Si at 2.40–2.45 Å", 0.04, "between the dislocations"], [2.6, 2.6, 9.8, "4 Si at 2.45–2.71 Å", -0.03]]}, "structures_in_r²SCAN": {"about": "Of the main states. Atoms are given in Å from the guest, with z along the line, and at the core y normal to {111}. The crystal's nearest neighbours are 2.36 Å apart. A Löwdin charge depends on its basis, and suits only a comparison of the two places.", "clean_core": {"period_ang": 3.85, "in_7.70_ang_of_line": {"rings_of_3_4_5_or_7_atoms": {"5": 4, "7": 6}, "atoms_without_their_four_usual_neighbours": {}}, "shortest_and_longest_bonds_ang": {"Si–Si": [2.26, 2.56]}, "least_and_greatest_bond_angle_deg": [85, 134]}, "at_the_core": {"ang_from_the_core's_middle": 3.3, "side": "the extra half-plane's (compressed)", "clean_site's_Voronoi_volume_percent_over_the_crystal's": -10.0, "clean_site's_neighbours": {"Si": 4}, "electron's_potential_energy_at_the_clean_site_over_the_far_atoms'_eV": 0.58, "nearest_atoms": "4 Si at 2.32–2.38 Å", "ang_off_its_site": 0.03, "host_atoms_that_moved_over_0.3_bonds": 0, "Lowdin_charge_e": 0.05, "moment_added_to_the_cell_muB": 0.0, "charge_correction_eV": 0.06, "atoms": ["As 0.00 0.00 0.00", "Si 0.06 -2.32 -0.08", "Si -1.01 0.78 1.96", "Si 2.34 0.22 0.15", "Si -1.02 0.78 -2.00", "Si 2.88 -1.03 -1.71", "Si 1.26 -2.73 1.86", "Si 2.51 2.52 -0.14", "Si -3.14 -0.02 1.81", "Si 1.26 -2.73 -2.02", "Si -0.86 3.04 1.79", "Si -2.07 -3.09 -0.16", "Si 2.88 -1.03 2.16", "Si -3.15 -0.02 -2.03", "Si -0.86 3.04 -2.05", "Si 0.04 -0.02 -3.86", "Si 0.04 -0.02 3.87", "Si 1.45 3.41 1.79", "Si -4.14 0.78 -0.12", "Si -3.07 -2.32 1.77"]}, "in_the_perfect_crystal": {"nearest_atoms": "4 Si at 2.42 Å", "ang_off_its_site": 0.0, "host_atoms_that_moved_over_0.3_bonds": 0, "Lowdin_charge_e": 0.04, "moment_added_to_the_cell_muB": 0.0, "charge_correction_eV": 0.07, "atoms": ["As 0.00 0.00 0.00", "Si 0.00 2.42 0.00", "Si -2.29 -0.81 0.00", "Si 1.14 -0.81 1.98", "Si 1.14 -0.81 -1.98", "Si 3.35 0.01 -1.92", "Si 1.11 -3.16 -1.92", "Si 1.11 -3.16 1.92", "Si 3.35 0.01 1.92", "Si -3.34 0.01 1.94", "Si -2.22 -3.16 0.00", "Si -3.34 0.01 -1.94", "Si 2.24 3.15 0.00", "Si -1.12 3.15 1.94", "Si -0.01 0.01 -3.86", "Si -1.12 3.15 -1.94", "Si -0.01 0.01 3.86"]}}, "run_times": ["r²SCAN relaxation of the host alone in the dipole's cell, with a search for lower electronic states, in our DFT code (616 atoms): 462 s on 32 vCPUs (AMD EPYC).", "a search of a defect's sites and shapes, with the learned potential PET-MAD, 2 runs (576 to 616 atoms): 247 to 357 s each on 16 vCPUs (AMD EPYC, Intel Xeon).", "r²SCAN relaxation of the defect in the dipole's cell, with a search for lower electronic states, in our DFT code, 10 runs (616 atoms): 30 to 95 s each on one H100.", "relaxations with a learned potential, and not DFT, 6 runs (576 to 616 atoms): 4 to 9 s each on one shared H100.", "HSE06 single point of the defect in the dipole's cell, with a search for lower electronic states, in our DFT code, 2 runs (616 atoms): 59 to 60 s each on one H100.", "HSE06 single point of the host alone in the dipole's cell, with a search for lower electronic states, in our DFT code (616 atoms): 51 s on one H200.", "r²SCAN relaxation of carriers that the clean core traps, in the dipole's cell, with a search for lower electronic states, in our DFT code, 2 runs (616 atoms): 401 to 707 s each on 32 vCPUs (AMD EPYC).", "dielectric-dependent r²SCAN hybrid single point of the defect in the dipole's cell, with a search for lower electronic states, in our DFT code (616 atoms): 79 s on one H100.", "dielectric-dependent r²SCAN hybrid single point of the host alone in the dipole's cell, with a search for lower electronic states, in our DFT code (616 atoms): 67 s on one H200.", "r²SCAN relaxation of the host alone in the perfect supercell, with a search for lower electronic states, in our DFT code (576 atoms): 321 s on 32 vCPUs (AMD EPYC).", "r²SCAN relaxation of the defect in the perfect supercell, with a search for lower electronic states, in our DFT code, 3 runs (576 atoms): 337 to 852 s each on 32 vCPUs (AMD EPYC).", "HSE06 single point of the defect in the perfect supercell, with a search for lower electronic states, in our DFT code (576 atoms): 52 s on one H200.", "HSE06 single point of the host alone in the perfect supercell, with a search for lower electronic states, in our DFT code (576 atoms): 47 s on one H100.", "dielectric-dependent r²SCAN hybrid single point of the defect in the perfect supercell, with a search for lower electronic states, in our DFT code (576 atoms): 69 s on one H200.", "dielectric-dependent r²SCAN hybrid single point of the host alone in the perfect supercell, with a search for lower electronic states, in our DFT code (576 atoms): 56 s on one H200."]}